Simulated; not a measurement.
{"formula": "Ti4Mn", "space_group": "I4/m", "property": "optical response and colour of a metal", "method": {"name": "r²SCAN", "program": "dft", "known_error": "In our tests on 21 metals, its reflectance near 633 nm missed the measured one by 4 percentage points in the median, but by 19 to 28 in copper, TiN and AuAl₂, and in an earlier test by 38 in VN."}, "notes": ["The spectrum is that of independent particles, without local fields or spin–orbit coupling. The free electrons' damping isn't calculated, but taken as 0.1 eV. The transitions between bands are smeared by 0.1 eV, and their lifetimes, which would smooth peaks and dips, are left out.", "A reflectance is a flat surface's at normal incidence, and the colour is that of its mirror reflection in daylight. They and ε are means over polarisations. The film is free-standing and has that mean ε, and the sunlight is AM1.5G. The sphere is far smaller than the wavelength, and a value for a range is a mean over photon energy. The dip is the lowest clear local minimum from 390 to 750 nm, and its place is only rough.", "The lowest plasmon is taken as the first energy at which ε₁ rises through zero with an ε₂ under 2, or under 5 if that zero is sharp. The strongest peak of energy loss can lie far higher. Over 8 eV ε₁ often grazes zero, so the plasmon can be many eV wide, and another zero could have counted. Its energy hasn't been tested against measurement."], "structure": {"cell": {"a": 7.183, "c": 3.023}, "sites": [["Ti", "8h", 0.2287, 0.4137, 0], ["Mn", "2a", 0, 0, 0]], "relaxed_in": "r²SCAN", "starting_structure": "a guess, made by putting other elements into another crystal's structure, and relaxing or resizing it with learned potentials"}, "values": {"unscreened_plasma_energy_of_free_electrons_eV": 3.27, "least_unscreened_plasma_energy_over_polarisations_eV": 2.8, "polarisation_of_plasmon_and_onset": "along c", "lowest_plasmon_eV": 9.47, "interband_onset_eV": null, "reflectance_percent": {"450 nm": 58, "550 nm": 54, "633 nm": 54, "650 nm": 53}, "permittivity_at_633_nm": {"ε1": 8.8, "ε2": 26}, "dip_in_reflectance": {"wavelength_nm": 690, "reflectance_percent": 53}, "interband_ε2": {"0.5 eV": 68, "0.75 eV": 45, "1 eV": 37, "1.25 eV": 23, "1.5 eV": 26, "2 eV": 26, "3 eV": 22, "5 eV": 8.1}, "colour_CIELAB": {"L*": 79, "a*": 0, "b*": -3, "C*": 3}, "sunlight_absorbed_by_an_opaque_piece_percent": 43, "daylight_through_a_10_nm_film_percent": 17, "width_of_hyperbolic_range_eV": 0.0, "absorption_of_a_small_sphere_in_water_um2_per_um3": {"400 to 700 nm": 9.7, "700 to 1350 nm": 4.8}, "mean_interband_ε2_from_800_to_2500_nm": 36}, "ground_state": {"method": "r²SCAN", "program": "dft", "energy_above_hull_meV_per_atom": 13, "magnetic_order": "none"}, "notes_on_the_results": {"notes": ["The free electrons' plasma energy is 3.27 eV (2.8 across c and 4.0 along c). The plasmon is given for light polarised along c, where the crystal conducts best. That polarisation's ε₁ first rises through zero at 1.13 eV, but with an ε₂ of 21 that is too damped to count as a plasmon. The lowest zero that is sharp, or has little loss, is the plasmon at 9.47 eV.", "Up to 8 eV, the mean ε₂ of the transitions between bands has a local peak of 5.1 at 7.3 eV. For light polarised along c, the ε₂ of the transitions between bands is already over 1 at 0.3 eV, the lowest energy that is looked at, so no onset is given. A clear window, in which it stays under 1 just above the plasmon, is looked for only where the plasmon lies under 5 eV.", "The absorption of a small sphere of it in water has no strong, clear peak between 0.5 and 5 eV, but rises to 46 μm² per μm³ by 5 eV. The sphere's plasmon needs ε₁ near −3.5 and a small ε₂.", "From 2.62 eV to 2.90 eV, ε₁ is negative for one polarisation and positive for another, and that is the widest of several such stretches. But to count as hyperbolic it has to be larger in size than ε₂ in both, and no such range is 0.05 eV wide. Within that stretch it comes nearest at 2.72 eV, where ε is −1.2 + 25i across c and 1.2 + 26i along c."]}, "run_times": {"this_property": ["r²SCAN single point with independent-particle optics (5 atoms, 1,029 k-points, 83 bands, k·p interpolation between the k-points): 60 s on 4 vCPUs (AMD EPYC)."]}}